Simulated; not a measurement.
{"formula": "TlBr", "space_group": "Pm-3m", "property": "sound speeds, the Debye temperature, and rough estimates of the thermal conductivity", "method": {"name": "Christoffel's equation for sound, starting from the crystal as relaxed in LAK", "program": "VASP 6.6.1", "run_in": "LAK", "by_quantity": ["Debye temperature, longitudinal speed of sound, transverse speed of sound: LAK, from the elastic constants"], "in_general": "The elastic constants, from strained cells in the ground state's own method, give the speeds and the Debye temperature. Cahill's model gives the conductivity of a glass, and Slack's formula a rough one for the crystal, with no scattering calculated and the anharmonicity guessed from Poisson's ratio. In our test on 51 measured crystals, with r²SCAN's elastic constants, Slack's was typically off by a factor of 2.6, either way. The ground state's own program gives the stresses. Our own scripts fit the elastic constants to them, and apply the published formulas."}, "values": {"longitudinal_sound_speed_of_a_polycrystal_in_km/s": 2.29, "shear_sound_speed_of_a_polycrystal_in_km/s": 1.14, "Debye_mean_of_the_sound_speeds_in_km/s": 1.27, "highest_sound_speed_in_any_direction_in_km/s": 2.43, "lowest_sound_speed_in_any_direction_in_km/s": 1.03, "acoustic_impedance_of_a_polycrystal_in_MRayl": 15.8, "Debye_temperature_from_the_elastic_constants_in_K": 117, "least_lattice_thermal_conductivity_at_300_K_by_Cahill's_model_in_W/(m_K)": 0.24, "lattice_thermal_conductivity_at_300_K_by_Slack's_formula_in_W/(m_K)": 1.1}, "structure": {"cell": {"a": 4.089}, "sites": [["Tl", "1a", 0, 0, 0], ["Br", "1b", 0.5, 0.5, 0.5]], "relaxed_in": "LAK", "starting_structure": "a measured one from the Crystallography Open Database"}, "notes_on_the_results": {"notes": ["Sound, from the elastic constants by VASP's LAK: in a polycrystal 2.29 km/s lengthwise and 1.14 in shear, from a bulk modulus of 24.4 GPa, a shear modulus of 9.0 GPa and a density of 6.91 g/cm³. Its acoustic impedance is 15.8 MRayl.", "The three waves' speeds in km/s are 2.43, 1.03 and 1.03 along a. Over all directions they range from 1.03 to 2.43.", "Debye temperature: 117 K, from a mean speed of 1.27 km/s, which is over the single crystal's directions and weights the slowest waves most.", "Cahill's model gives 0.24 W/(m K) at 300 K for the conductivity that its lattice would have as a glass, which is roughly the least that it could have.", "Slack's formula gives 1.1 W/(m K) at 300 K, for 2 atoms in the primitive cell and a Grüneisen parameter of 2.02, which is only guessed from Poisson's ratio, 0.34. No scattering of phonons was calculated."]}, "run_times": {"this_calculation": ["The learned potential PET-OMat, finite-difference Hessian to precondition DFT's relaxation, 2 runs (2 atoms): 1 s each on 4 vCPUs (AMD EPYC).", "VASP, LAK relaxation in a fixed cell for the elastic constants, 2 runs (2 atoms, 256 k-points, 1 step): 24 to 25 s each on 4 vCPUs (AMD EPYC).", "Together these used 3.4 vCPU-minutes."]}}